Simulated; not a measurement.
{"formula": "CdSnAsP", "space_group": "Cc", "property": "lattice thermal conductivity", "of": {"temperature_K": 300}, "method": {"name": "the phonons' Boltzmann equation with three-phonon, four-phonon and isotope scattering, and wave-like tunnelling between branches, on forces from r²SCAN+rVV10", "program": "The DFT code, phono3py 4.13 and FourPhonon 1.3, with our own scripts for the force constants", "known_error": "In our test of r²SCAN near 300 K on 44 crystals that are bonded in three dimensions, it lay typically 13% above single crystals' measured values and 50% above polycrystals', and one in ten was off by a factor of 2."}, "notes": ["As and P are ordered here on sites with like surroundings, over which a real sample may mix them at random. The conductivity is the ordered model's. Scattering by disorder is left out, so the disordered alloy's may be several times lower, above all where it mixes unlike masses.", "The conductivity is a mean over directions, for the perfect lattice as it is at 0 K, whether or not that survives to this temperature.", "The force constants were fitted to the forces in 178 randomly displaced supercells, with Born charges found by perturbation theory with r²SCAN.", "The strongest bonds set the cubic forces' share, which says little of a loosely held atom.", "The carriers' medians are weighted by the heat that each mode carries, and that of the free path needn't be the product of the other two. These medians follow whichever modes still carry the heat, so more scattering can raise them.", "Branches are counted from the lowest at each wavevector.", "The phonons' mesh has 1,458 wavevectors, and a listed mode's share of the heat is that of all its equivalent wavevectors together. The modes nearest Γ also stand for the longer waves that the mesh misses, so their shares, and those of the lowest frequencies, depend on the mesh. The four-phonon rates are sampled at random, so the lifetime and share of a mode that is scattered mostly that way can be far off.", "Tunnelling between branches is in the conductivity, and is left out of the shares of the heat and of the medians.", "The grains' walls are taken to scatter every phonon.", "Wavevectors q are in the reciprocal axes of the conventional cell. After ≡ comes the shortest equivalent one.", "The values leave out spin–orbit coupling."], "caution": "The crystal's structure or ground state is in some doubt; see the notes after the results.", "structure": {"cell": {"a": 8.501, "b": 8.502, "c": 7.228, "beta": 125.65}, "sites": [["Cd", "4a", 0, 0.1354, 0], ["Sn", "4a", 0.0113, 0.3777, 0.5008], ["As", "4a", 0.1341, 0.1243, 0.7497], ["P", "4a", 0.1296, 0.3808, 0.2514]], "relaxed_in": "r²SCAN+rVV10", "starting_structure": "a calculated one from the Open Quantum Materials Database"}, "values": {"conductivity_W_per_m_K": 10, "conductivity_by_axis_W_per_m_K": {"a": 10, "b": 9.9, "c": 11}, "principal_conductivities_W_per_m_K": [9.9, 10, 11], "isotopically_pure_conductivity_W_per_m_K": 11, "conductivity_in_100_nm_grains_W_per_m_K": 3.6, "frequency_below_which_heat_is_carried_in_100_nm_grains_cm-1": {"50%": 46, "90%": 111}, "percent_of_heat_by_the_lowest_three_branches_in_100_nm_grains": 55, "lattice_thermal_diffusivity_mm2_per_s": 7.1, "isochoric_heat_capacity_MJ_per_m3_K": 1.45, "heat_carriers": {"median_free_path_nm": 340, "median_speed_km_per_s": 2.2, "median_lifetime_ps": 150, "percent_of_heat_capacity_that_carries_half_the_heat": 0.45}, "frequency_below_which_heat_is_carried_cm-1": {"50%": 30, "90%": 73}, "percent_of_heat_by_frequency_cm-1": {"0 to 20": 20, "20 to 40": 51, "40 to 60": 14, "60 to 80": 6, "80 to 100": 3, "100 to 120": 3, "over 120": 2}, "percent_of_heat_by_branch": {"1": 28, "2": 30, "3": 25, "4": 1, "5": 2, "6": 2, "7 to 24": 12}, "modes_that_carry_the_most_heat": [{"branch": 3, "at": "q = (1/9, 1/9, 0)", "equivalent_wavevectors": 4, "frequency_cm-1": 30, "speed_km_per_s": 4.2, "lifetime_ps": 250, "percent_of_heat": 3.6}, {"branch": 3, "at": "q = (1/9, 1/9, −1/9)", "equivalent_wavevectors": 4, "frequency_cm-1": 30, "speed_km_per_s": 4.2, "lifetime_ps": 220, "percent_of_heat": 3.1}, {"branch": 3, "at": "q = (1/9, 0, 0)", "equivalent_wavevectors": 2, "frequency_cm-1": 25, "speed_km_per_s": 4.6, "lifetime_ps": 270, "percent_of_heat": 2.9}, {"branch": 3, "at": "q = (0, 1/9, 1/9)", "equivalent_wavevectors": 4, "frequency_cm-1": 34, "speed_km_per_s": 4.4, "lifetime_ps": 170, "percent_of_heat": 2.7}, {"branch": 3, "at": "q = (0, 1/9, 0)", "equivalent_wavevectors": 2, "frequency_cm-1": 19, "speed_km_per_s": 4.4, "lifetime_ps": 340, "percent_of_heat": 2.6}, {"branch": 3, "at": "q = (1/9, 0, −1/9)", "equivalent_wavevectors": 2, "frequency_cm-1": 25, "speed_km_per_s": 4.6, "lifetime_ps": 220, "percent_of_heat": 2.3}, {"branch": 3, "at": "q = (0, 0, 1/9)", "equivalent_wavevectors": 2, "frequency_cm-1": 25, "speed_km_per_s": 3.9, "lifetime_ps": 230, "percent_of_heat": 1.9}, {"branch": 1, "at": "q = (1/9, 1/9, −1/9)", "equivalent_wavevectors": 4, "frequency_cm-1": 14, "speed_km_per_s": 2.5, "lifetime_ps": 340, "percent_of_heat": 1.8}], "heat_capacity_weighted_anharmonic_linewidth_percent_of_frequency": 1.1, "cubic_forces_at_classical_thermal_displacements_percent_of_harmonic": 18, "four_phonon_percent_of_heat_carrying_phonons_scattering": 17, "tunnelling_percent_of_conductivity": 1}, "ground_state": {"method": "r²SCAN+rVV10", "program": "dft", "energy_above_hull_meV_per_atom": 2, "magnetic_order": "none"}, "notes_on_the_results": {"notes": ["The direction of the lowest principal value lies along b.", "The conductivity would be 23% higher without four-phonon scattering, and 1% lower in the relaxation-time approximation.", "Our own correction for the longest sound waves, which phono3py's mesh samples poorly, gives 15% of the conductivity.", "By the fitted force constants, the lowest optical mode at Γ is 49 cm⁻¹, moving the atoms mostly along a, with 62% of its kinetic energy on Cd, 19% on As and 13% on Sn; and the lowest mode of the waves that double the cell, at the zone-boundary point q = (1, 0, 0) ≡ (0, 1, 0), is 40 cm⁻¹, with 60% of its kinetic energy on Cd, 26% on As and 11% on Sn.", "A separate calculation of its harmonic spectrum, by frozen waves, found no imaginary mode at its own wavevectors.", "The remaining notes are on the crystal's structure and ground state.", "In r²SCAN+rVV10, a gap as narrow as this crystal's is often half the real one, or less."]}, "run_times": {"this_property": ["Drawing of randomly displaced supercells: 1 s on 4 vCPUs (Intel Xeon).", "r²SCAN+rVV10 single point, 182 runs: from 13 s (32 atoms, 16 k-points) to 75 s (40 atoms, 60 k-points) on 16 vCPUs (AMD EPYC), summing to 84 min.", "r²SCAN DFPT permittivity and Born charges with their ground state (8 atoms, 180 k-points, further k-points of its own for the field's response): 2.5 min on 16 vCPUs (AMD EPYC).", "phono3py and FourPhonon, phonon Boltzmann transport with three-phonon scattering and randomly sampled four-phonon processes, after a fit of force constants to given forces (8 atoms, 1,458 three-phonon q-points): 5.2 min on 16 vCPUs (AMD EPYC).", "Together these used 24 vCPU-hours."]}}